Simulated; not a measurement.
{"formula": "CdSeO4·H2O", "space_group": "P2_1/c", "property": "electric field gradients and quadrupole couplings", "method": {"name": "r²SCAN", "program": "dft", "known_error": "In our tests on 74 crystals, 83 quadrupole couplings of various elements lay typically 10% from the measured ones, and within 25% four times in five, though small ones can be far off."}, "notes": ["The gradients are for atoms at rest. Vzz is the tensor's principal value of largest size. A coupling is the size of eQVzz/h, for the isotope's tabulated quadrupole moment Q (Stone, IAEA, INDC(NDS)-0833, 2021). A site's number counts its element's sites in the structure's order.", "Our tests had no ²H. Where water or a CH₃, NH₃ or NH₄ group turns, a measured coupling is an average, and can be far smaller.", "The remaining notes are on the crystal's structure and ground state.", "The gap in r²SCAN is typically 20 to 30% too narrow, by our tests."], "caution": "Some of these results are doubtful; see the notes after them.", "structure": {"cell": {"a": 7.69, "b": 7.693, "c": 8.229, "beta": 120.88}, "sites": [["Cd", "4e", 0.208, 0.237, 0.2586], ["H", "4e", 0.1998, -0.0119, 0.5156], ["H", "4e", 0.4159, 0.0703, 0.6157], ["Se", "4e", 0.2627, 0.6161, 0.5174], ["O", "4e", 0.1092, 0.7246, 1.0012], ["O", "4e", 0.1174, 0.0105, 0.8358], ["O", "4e", 0.2704, 0.101, 0.5406], ["O", "4e", 0.343, 0.5065, 0.7169], ["O", "4e", 0.4576, 0.6958, 0.5142]], "relaxed_in": "r²SCAN", "starting_structure": "a measured one from the Crystallography Open Database"}, "values": {"sites": {"Cd": {"Vzz_1e21_V_per_m2": 6.47, "asymmetry": 0.74}, "H1": {"Vzz_1e21_V_per_m2": 3.16, "asymmetry": 0.1, "isotope": "2H", "quadrupole_coupling_size_MHz": 0.218, "highest_NQR_line_MHz": 0.169}, "H2": {"Vzz_1e21_V_per_m2": 3.06, "asymmetry": 0.09, "isotope": "2H", "quadrupole_coupling_size_MHz": 0.212, "highest_NQR_line_MHz": 0.164}, "Se": {"Vzz_1e21_V_per_m2": -2.06, "asymmetry": 0.77}, "O1": {"Vzz_1e21_V_per_m2": 16.6, "asymmetry": 0.24, "Vzz_axis": "towards a neighbouring Se", "isotope": "17O", "quadrupole_coupling_size_MHz": 10.3, "highest_NQR_line_MHz": 3.05}, "O2": {"Vzz_1e21_V_per_m2": 17.1, "asymmetry": 0.22, "Vzz_axis": "towards a neighbouring Se", "isotope": "17O", "quadrupole_coupling_size_MHz": 10.6, "highest_NQR_line_MHz": 3.14}, "O3": {"Vzz_1e21_V_per_m2": -10.1, "asymmetry": 0.92, "Vzz_axis": "at 89° to the line to its nearest atom, an H", "isotope": "17O", "quadrupole_coupling_size_MHz": 6.24, "highest_NQR_line_MHz": 1.67}, "O4": {"Vzz_1e21_V_per_m2": 17.0, "asymmetry": 0.29, "Vzz_axis": "towards a neighbouring Se", "isotope": "17O", "quadrupole_coupling_size_MHz": 10.5, "highest_NQR_line_MHz": 3.11}, "O5": {"Vzz_1e21_V_per_m2": 18.1, "asymmetry": 0.14, "Vzz_axis": "towards a neighbouring Se", "isotope": "17O", "quadrupole_coupling_size_MHz": 11.2, "highest_NQR_line_MHz": 3.35}}}, "ground_state": {"method": "r²SCAN", "program": "dft", "energy_above_hull_meV_per_atom": 0, "magnetic_order": "none"}, "notes_on_the_results": {"notes": ["By Löwdin's projections, O2's p orbital along the axis of Vzz holds 1.39 electrons, and the two across it 1.82 each on average; O4's p orbital along the axis of Vzz holds 1.40 electrons, and the two across it 1.82 each on average; O5's p orbital along the axis of Vzz holds 1.38 electrons, and the two across it 1.82 each on average. These counts move charge from anions to cations, so they compare only between sites with like neighbours, and to about 0.03 electron. In our tests such counts followed large changes of a gradient, but not always those of about 10%.", "Where the asymmetry is near 1, Vzz's sign and axis say little."]}, "run_times": {"this_property": ["r²SCAN single point with electric field gradients (36 atoms, 90 k-points): 15 s on 16 vCPUs (AMD EPYC).", "r²SCAN single point (36 atoms, 90 k-points): 20 s on 16 vCPUs (AMD EPYC).", "Together these used 9.3 vCPU-minutes."]}}